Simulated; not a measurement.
{"property": "formation energy and charge levels of a defect in a 2D semiconductor or insulator", "host": "monolayer HfS₂ (1T)", "formula": "HfS2", "defect": "F on a site of S beside a vacancy on a site of S across the layer", "symbol": "F_S–v_S(across)", "series": ["Atoms on a site of S, beside a vacancy on a site of S across the layer, in monolayer HfS₂, with what is put in changing", "Monolayers with F on the site of an anion beside a vacancy on the site of an anion across the layer, with the host changing"], "method": "Plane-wave PAW DFT in our DFT code, on a free-standing monolayer that repeats only in its plane, with no symmetry and no vibrations. r²SCAN+rVV10 made 61 rough relaxations in a cell of 36 sites at one k-point, from different sites, remade bonds, random moves and net spins, and from the lowest neutral shapes among 120 relaxations in a learned potential. The search had no starts from the learned potential PET-MAD. In 3,051 other cases its starts gave a neutral form over 0.1 eV (4% of a typical gap) below the other first starts' in 1.0%, and such a form of another defect in 2.4%. That test covered only neutral states. r²SCAN+rVV10 relaxed the lowest few at each charge in the main cell of 108 sites at Γ, and HSE06, which has no dispersion here, relaxed the lowest few of those, and each charge's shape at the next. r²SCAN+rVV10 also tried HSE06's lowest. rev-vdW-DF2 relaxed only r²SCAN+rVV10's lowest, or failing that HSE06's. Each of these three functionals has its own lattice, which is held. Forces were brought under 0.025 eV/Å. The charges from −2 to +2 were tried. The screened hybrid is a single point on HSE06's structure. It is r²SCAN with a share of exact exchange that follows the sheet's calculated screening, from 10% at short range to 100% at long range. Spin–orbit coupling is only in the values that name it, which are single points with any moment along the normal. Each listed charge's lowest state in the main cell was tested by our DFT code's search for lower electronic states. A charged cell is corrected to a lone defect by our own form of the dielectric-slab correction (after Komsa and others, Phys. Rev. X 4, 031044), with r²SCAN+rVV10's static polarisabilities and the far atoms' potentials. The large cell has 192 sites.", "lab_check_and_known_error": "This kind missed its lab check for levels, sites and ionisation energies, and passed it for the type of doping. The levels were measured by tunnelling in Mo and W dichalcogenides on substrates, while these sheets are free, and are themselves uncertain by 0.1 to 0.35 eV. With spin–orbit shifts added, HSE06's one-electron levels missed 21 measured depths by 0.30 eV on average (14% of the gap, against a mark of 10%), mostly by being shallower, and ordered 87% of clearly different pairs rightly. Its charge transition levels missed 12 by 0.29 eV (15%), the screened hybrid's by 0.27 (14%), and both ordered only 55% rightly. HSE06 had the measured type of doping in 24 of 26 cases, and the site, shape or spin in 10 of 14, some of them measured on thicker crystals, and two hosts' ionisation energies missed by 3% on average. Before doubtful measurements were set aside those were 25 of 29, 10 of 15 and, for three hosts, 6%. No formation energy was checked against a measurement. In r²SCAN+rVV10, and mostly in Mo and W dichalcogenides, a cell about twice as large moved formation energies and levels by 0.02 eV on average (under 1% of the mean energy or gap), though a shallow carrier's can move by 0.2. In that functional VASP repeated 49 formation energies to 0.02 eV on average (0.7% of their mean size), and 99 levels to under 0.01 eV (0.3% of the gap). In 59 cases from across this kind, a search with three times the starts found an HSE06 state that was over 0.1 eV lower (4% of a typical gap) at 10 of 195 charges, by up to 0.85 eV, though at none in a Mo or W dichalcogenide.", "definitions": "A defect counts as named while its guests stay near their sites and no other atom leaves its own by most of a bond. Other defects of the same atoms, such as swaps, weren't searched in full. Charge transition levels are thermodynamic, between the lowest shapes and spins found at each charge, and include the weakly screened energy of charging a sheet in vacuum. Of the band gaps, only the screened hybrid's and G₀W₀'s have that energy too, so a level just beyond another method's edge (a negative depth) can be inside a free sheet's gap. The screened hybrid's depths can be a few tenths of an eV too large, as its gap is mostly wider than G₀W₀'s and lacks spin–orbit coupling. A substrate or a dielectric would narrow the gap, and make donors and acceptors shallower. A carrier spreads over the cell if its mean weight on the outer half of the atoms is over 60% of that on all. A charge that is only such a carrier isn't counted, and a method that doesn't hold a charge has no value for its levels. A defect that is positive at mid-gap acts as a donor, and one that is negative as an acceptor, while a neutral one may still be a deep trap. There two charges are given where a level lies within 0.1 eV, and a neutral defect's spread carrier counts as given up. The screening length is 2π times the in-plane polarisability. One-electron levels are Kohn–Sham eigenvalues above that method's valence band, aligned by the far atoms with no charge correction. They're among the ten bands on either side of the last filled one, less those that spread over the cell. Without spin or spin–orbit coupling each holds two electrons. HSE06's solid reservoirs have r²SCAN+rVV10's cells, which are scaled to its own minimum unless they hold layers, chains or molecules. In a limit that is rich in one of the host's elements, the monolayer sets the other's, and no further compound is considered. A method in which the monolayer is unstable against its elements has no such limits. Heights count from the bent sheet, and nearest atoms are in Å from the defect's middle, with z along the normal. Moments are Hirshfeld's. A small v is a vacancy.", "notes": ["F_S–v_S(across)(+1) has a spin that may depend on the cell and its k-point, since carriers spread over the cell.", "F_S–v_S(across)(0) has another spin within 0.05 eV in HSE06, so its spin is undecided.", "At the charge -1, r²SCAN+rVV10 didn't hold a further electron at the defect.", "At the charge -2, r²SCAN+rVV10 didn't hold a further electron at the defect.", "The charge +3 wasn't tried, and may be stable too."], "host_values": {"lattice_constants_Å": {"HSE06": [3.649], "r²SCAN+rVV10": [3.633], "rev-vdW-DF2": [3.629]}, "bonds_in_HSE06_Å": {"Hf–S": [2.55]}, "band_gap_eV": {"HSE06": 2.18, "screened hybrid": 3.05, "r²SCAN+rVV10": 1.63, "rev-vdW-DF2": 1.22, "r²SCAN+rVV10 with spin–orbit coupling": 1.56, "G₀W₀ from r²SCAN, on HSE06's structure": 3.04}, "valence_band_from_the_vacuum_eV": {"HSE06": -7.06, "screened hybrid": -7.5, "r²SCAN+rVV10": -6.71, "rev-vdW-DF2": -6.52, "r²SCAN+rVV10 with spin–orbit coupling": -6.64}, "static_screening_length_in_r²SCAN+rVV10_Å": 101.8, "carriers_trapped_by_the_perfect_sheet": {"about": "In the same cells and methods, the sheet with no defect was searched for a pair of holes or of electrons that traps itself, from joined atoms and broken bonds, and in HSE06 for a single carrier, from a few distortions. A positive depth means that they are lower trapped than in the band, and a negative one that the state is metastable. No barrier to trapping was calculated, and none of this was checked against a measurement.", "states": [{"carriers": "two holes", "structure_in_HSE06": "Of the host's atoms, these have drawn together: S–S from 3.65 to 2.09 Å. Of the host's atoms, these have drawn apart: Hf–S from 2.55 to 3.66 Å (×2). The sheet bends by 0.2 Å across the cell.", "transition": "(+2/0)", "above_the_valence_band_eV": {"HSE06": -0.27, "screened hybrid": 0.06, "r²SCAN+rVV10": -0.7}}]}, "formation_energy_eV_per_formula_unit": {"HSE06": -5.32, "r²SCAN+rVV10": -5.21, "rev-vdW-DF2": -4.72}}, "formation_energy_when_neutral_eV": {"caution": "Some of these results are doubtful; see the notes after them.", "from F₂ gas and α-S": {"HSE06": 2.35, "r²SCAN+rVV10": 1.95, "rev-vdW-DF2": 1.22, "r²SCAN+rVV10 in the large cell": 2.11}, "on the two limits": "They are lower bounds, since a guest's own compounds with the host's elements may form first, which can raise them by several eV.", "Hf-rich, with F from F₂ gas": {"HSE06": -2.96, "r²SCAN+rVV10": -3.26, "rev-vdW-DF2": -3.49}, "S-rich, with F from F₂ gas": {"HSE06": 2.35, "r²SCAN+rVV10": 1.95, "rev-vdW-DF2": 1.22}, "notes_on_the_results": {"caution": ["A carrier spreads over the cell, so this value depends on the cell's size. In r²SCAN+rVV10 it moves by +0.31 eV from Γ to the zone's boundary."]}}, "energy_to_part_it_into_its_two_neutral_defects_eV": {"HSE06": 0.02, "r²SCAN+rVV10": -0.04, "rev-vdW-DF2": -0.02}, "charge_with_the_Fermi_level_at_mid_gap": {"HSE06": "+2", "screened hybrid": "+2", "r²SCAN+rVV10": "+2", "rev-vdW-DF2": "+2 or +1"}, "charges_stable_within_the_gap": {"HSE06": [2, 1, 0], "screened hybrid": [2, 1, 0]}, "charge_transition_levels": [{"transition": "(+2/+1)", "caution": "Some of these results are doubtful; see the notes after them.", "from_the_vacuum_eV": {"HSE06": -5.51, "screened hybrid": -5.48, "r²SCAN+rVV10": -5.67, "rev-vdW-DF2": -5.87, "r²SCAN+rVV10 with spin–orbit coupling": -5.66, "r²SCAN+rVV10 in the large cell": -5.64}, "above_the_valence_band_eV": {"HSE06": 1.55, "screened hybrid": 2.01, "r²SCAN+rVV10": 1.04, "rev-vdW-DF2": 0.65, "r²SCAN+rVV10 with spin–orbit coupling": 0.98, "r²SCAN+rVV10 in the large cell": 1.07}, "below_the_conduction_band_eV": {"HSE06": 0.63, "screened hybrid": 1.04, "r²SCAN+rVV10": 0.58, "rev-vdW-DF2": 0.57, "r²SCAN+rVV10 with spin–orbit coupling": 0.58, "r²SCAN+rVV10 in the large cell": 0.56}, "notes_on_the_results": {"caution": ["A carrier spreads over the cell, so this is a shallow, band-like level whose depth is mostly set by the cell's size, above all in the screened hybrid. In r²SCAN+rVV10 it moves by +0.04 eV from Γ to the zone's boundary."]}}, {"transition": "(+1/0)", "caution": "Some of these results are doubtful; see the notes after them.", "from_the_vacuum_eV": {"HSE06": -5.14, "screened hybrid": -5.12, "r²SCAN+rVV10": -5.32, "rev-vdW-DF2": -5.52, "r²SCAN+rVV10 with spin–orbit coupling": -5.31, "r²SCAN+rVV10 in the large cell": -5.31}, "above_the_valence_band_eV": {"HSE06": 1.91, "screened hybrid": 2.38, "r²SCAN+rVV10": 1.39, "rev-vdW-DF2": 1.0, "r²SCAN+rVV10 with spin–orbit coupling": 1.33, "r²SCAN+rVV10 in the large cell": 1.4}, "below_the_conduction_band_eV": {"HSE06": 0.27, "screened hybrid": 0.67, "r²SCAN+rVV10": 0.23, "rev-vdW-DF2": 0.23, "r²SCAN+rVV10 with spin–orbit coupling": 0.23, "r²SCAN+rVV10 in the large cell": 0.23}, "notes_on_the_results": {"caution": ["A carrier spreads over the cell, so this is a shallow, band-like level whose depth is mostly set by the cell's size, above all in the screened hybrid. In r²SCAN+rVV10 it moves by +0.08 eV from Γ to the zone's boundary."]}}], "agreement_of_the_methods": "HSE06, r²SCAN+rVV10 and rev-vdW-DF2 agree on the sign of the formation energy from the elements, and span 1.13 eV, or 48% of the largest. HSE06, screened hybrid, r²SCAN+rVV10 and rev-vdW-DF2 agree on its charge at mid-gap, though a level lies close to there. From the vacuum, the 4 functionals' (+2/+1) levels span 0.39 eV, or 18% of HSE06's gap. From the vacuum, the 4 functionals' (+1/0) levels span 0.40 eV, or 18% of HSE06's gap.", "states": [{"charge": 2, "method": "HSE06", "net_spin_μB": 1, "structure": "One F lies 1.08 Å inwards and 0.80 Å sideways from a site of S, with 2 Hf at 2.12 Å. From it, that site's other neighbours are 1 Hf at 3.29 Å. A site of S is empty, and around it Hf–Hf is 4.13 (×2) and 4.19 Å, against 3.65 Å in the perfect sheet. The two sites are 3.55 Å apart. The sheet bends by 0.2 Å across the cell.", "Bader_charges_e": ["F -0.82"], "electrons_spread_over_the_cell": 1, "one_electron_levels_in_the_gap_eV": {"HSE06": [], "r²SCAN+rVV10 with spin–orbit coupling": []}, "charge_correction_eV": 1.96, "nearest_atoms": ["F -0.15 0.09 0.37", "Hf 1.08 1.79 0.11", "Hf -1.01 -1.83 0.11", "Hf -2.93 1.69 -0.38", "Hf 3.11 -1.80 0.40", "S -0.76 2.51 -1.43", "S -2.56 -0.60 -1.42", "S 0.95 -2.60 1.46", "S 2.73 0.48 1.46", "S 2.84 -3.64 -1.24", "S 4.57 -0.64 -1.24", "S -4.43 0.56 1.26", "S -2.70 3.55 1.26", "S 2.81 2.55 -1.38", "S -0.81 -3.71 -1.38", "S 0.94 3.71 1.49", "S -2.74 -2.66 1.49"]}, {"charge": 1, "method": "HSE06", "net_spin_μB": 2, "structure": "One F lies 1.21 Å inwards and 0.90 Å sideways from a site of S, with 2 Hf at 2.11 Å. From it, that site's other neighbours are 1 Hf at 3.38 Å. A site of S is empty, and around it Hf–Hf is 4.11 (×2) and 4.21 Å, against 3.65 Å in the perfect sheet. The two sites are 3.55 Å apart. The sheet bends by 0.2 Å across the cell.", "largest_moments_μB": ["Hf 0.07", "Hf 0.07", "Hf 0.07", "Hf 0.07", "Hf 0.05", "Hf 0.05"], "Bader_charges_e": ["F -0.83"], "electrons_spread_over_the_cell": 2, "one_electron_levels_in_the_gap_eV": {"HSE06": [], "r²SCAN+rVV10 with spin–orbit coupling": []}, "charge_correction_eV": 0.55, "nearest_atoms": ["F -0.09 0.05 0.24", "Hf -1.03 -1.83 0.08", "Hf 1.07 1.81 0.08", "Hf -2.97 1.71 -0.37", "Hf 3.07 -1.77 0.40", "S -0.80 2.53 -1.42", "S -2.59 -0.58 -1.42", "S 0.92 -2.59 1.46", "S 2.70 0.50 1.46", "S 2.81 -3.62 -1.25", "S 4.54 -0.62 -1.25", "S -2.73 3.57 1.27", "S -4.46 0.58 1.26", "S -0.83 -3.71 -1.40", "S 2.79 2.57 -1.40", "S 0.91 3.72 1.48", "S -2.76 -2.65 1.48"], "next_states_found": [{"higher_by_eV": {"HSE06": 0.23}, "net_spin_μB": 0, "structure": "One F lies 0.63 Å inwards from a site of S, with 3 Hf at 2.25 (×2) and 2.44 Å. A site of S is empty, and around it Hf–Hf is 3.54 (×2) and 3.58 Å, against 3.65 Å in the perfect sheet. The two sites are 3.55 Å apart."}]}, {"charge": 0, "method": "HSE06", "net_spin_μB": 1, "structure": "One F lies 1.11 Å inwards and 0.84 Å sideways from a site of S, with 2 Hf at 2.12 Å. From it, that site's other neighbours are 1 Hf at 3.33 Å. A site of S is empty, and around it Hf–Hf is 4.13 (×2) and 4.20 Å, against 3.65 Å in the perfect sheet. The two sites are 3.55 Å apart. The sheet bends by 0.2 Å across the cell.", "largest_moments_μB": ["Hf 0.06", "Hf 0.06", "Hf 0.05", "Hf 0.05"], "Bader_charges_e": ["F -0.83"], "electrons_spread_over_the_cell": 3, "one_electron_levels_in_the_gap_eV": {"HSE06": [], "r²SCAN+rVV10 with spin–orbit coupling": []}, "nearest_atoms": ["F 0.13 -0.07 -0.34", "Hf 1.02 1.83 -0.10", "Hf -1.08 -1.80 -0.10", "Hf 2.95 -1.70 0.36", "Hf -3.10 1.79 -0.37", "S 0.78 -2.52 1.41", "S 2.57 0.58 1.41", "S -0.95 2.60 -1.44", "S -2.72 -0.48 -1.45", "S -2.83 3.64 1.27", "S 2.71 -3.57 -1.28", "S -4.57 0.63 1.27", "S 4.45 -0.57 -1.28", "S 0.82 3.70 1.40", "S -2.80 -2.56 1.39", "S -0.93 -3.71 -1.51", "S 2.75 2.66 -1.50"], "next_states_found": [{"higher_by_eV": {"HSE06": 0.0}, "net_spin_μB": 3, "structure": "One F lies 1.10 Å inwards and 0.81 Å sideways from a site of S, with 2 Hf at 2.12 Å. From it, that site's other neighbours are 1 Hf at 3.30 Å. A site of S is empty, and around it Hf–Hf is 4.13 (×2) and 4.19 Å, against 3.65 Å in the perfect sheet. The two sites are 3.55 Å apart. The sheet bends by 0.2 Å across the cell."}]}], "lowest_neutral_shapes_of_the_search": [{"method": "r²SCAN+rVV10, roughly, in the small cell", "above_the_lowest_eV": 0.0, "net_spin_μB": 1, "structure": "One F lies 1.05 Å inwards and 0.72 Å sideways from a site of S, with 2 Hf at 2.13 Å. From it, that site's other neighbours are 1 Hf at 3.17 Å. A site of S is empty, and around it Hf–Hf is 4.11 (×2) and 4.18 Å, against 3.63 Å in the perfect sheet. The two sites are 3.56 Å apart."}, {"method": "r²SCAN+rVV10, roughly, in the small cell", "above_the_lowest_eV": 0.28, "net_spin_μB": 1, "structure": "One F lies 0.65 Å inwards from a site of S, with 3 Hf at 2.22 (×2) and 2.49 Å. A site of S is empty, and around it Hf–Hf is 3.54 (×2) and 3.57 Å, against 3.63 Å in the perfect sheet. The two sites are 3.57 Å apart."}], "run_times": ["r²SCAN+rVV10 single point in our DFT code (36 atoms): 14 s on 4 vCPUs (AMD EPYC).", "r²SCAN+rVV10 rough relaxations of the search, up to eight in turn, in our DFT code, 14 runs (35 atoms): 86 to 1,593 s each on 4 vCPUs (AMD EPYC 9755).", "relaxations with a learned potential, and not DFT (35 atoms): 3 s on one shared H100.", "r²SCAN+rVV10 single point in our DFT code, 5 runs (107 to 108 atoms): 45 to 317 s each on 16 vCPUs (AMD EPYC, AMD EPYC 9755).", "r²SCAN+rVV10 relaxation in our DFT code, 10 runs (107 atoms): 241 to 568 s each on 16 vCPUs (AMD EPYC 9755).", "HSE06 single point in our DFT code (108 atoms): 14 s on one H200.", "HSE06 relaxation in our DFT code, 7 runs (107 atoms): 17 to 38 s each on one H100.", "HSE06 search for a lower electronic state in our DFT code, 4 runs (107 atoms): 52 to 92 s each on one H100.", "r²SCAN+rVV10 search for a lower electronic state in our DFT code, 4 runs (107 atoms): 574 to 1,530 s each on 16 vCPUs (AMD EPYC 9755).", "screened hybrid single point in our DFT code (108 atoms): 819 s on 16 vCPUs (AMD EPYC).", "screened hybrid single point with a search for a lower electronic state in our DFT code, 3 runs (107 atoms): 197 to 286 s each on one H100.", "rev-vdW-DF2 single point in our DFT code (108 atoms): 36 s on 16 vCPUs (AMD EPYC).", "rev-vdW-DF2 relaxation with a search for a lower electronic state in our DFT code, 3 runs (107 atoms): 544 to 630 s each on 16 vCPUs (AMD EPYC 9755).", "r²SCAN+rVV10 spin–orbit single point in our DFT code (108 atoms): 107 s on 32 vCPUs (AMD EPYC).", "r²SCAN+rVV10 spin–orbit single point with a search for a lower electronic state in our DFT code, 3 runs (107 atoms): 45 to 48 s each on one H100.", "r²SCAN+rVV10 single point in our DFT code (192 atoms): 12 s on one H200.", "r²SCAN+rVV10 relaxation in our DFT code, 3 runs (191 atoms): 29 to 41 s each on one H100."]}